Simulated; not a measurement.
{"formula": "ZnSnSb2", "space_group": "I-42d", "property": "point defect", "of": {"defect": "Zn vacancy"}, "method": {"name": "HSE06 supercell at one k-point, with the atoms held where r²SCAN+rVV10 left them after a search in PBEsol, and corrected for its size", "program": "VASP 6.6.1, with our DFT code for the band gap and the permittivities, our DFT code for the step to the valence-band top, and pydefect 0.10.1 for the correction", "known_error": "This sort of defect wasn't checked systematically, but donors' levels deeper than 0.1 eV were 0.3 eV from measured ones on average, and anion vacancies' 0.5 eV. Any check of this hybrid's levels against measurement, here or in the notes, used r²SCAN's step from the supercell's highest filled level to the valence-band top. None was repeated with the hybrid's own step, which is used here. That step is calculated in our DFT code, and is taken to be the same in VASP."}, "notes": ["At a charge of 0 or above, the vacancy's holes can bond the anions around it in many ways. So further starting structures brought those anions together, or moved one towards the empty site. The most promising new structures, if any, were also relaxed in r²SCAN+rVV10, and count where it finds them clearly lower. A still lower one isn't ruled out.", "Only the nearest neighbours are listed, so longer bonds may be left out.", "The remaining notes are on the crystal's structure and ground state.", "With spin–orbit coupling a gap in r²SCAN+rVV10 is usually too narrow, so it needn't be nearer the real one than the gap without."], "caution": "Some of these results are doubtful; see the notes after them.", "structure": {"cell": {"a": 6.277, "c": 12.607}, "sites": [["Zn", "4a", 0, 0, 0], ["Sn", "4b", 0, 0, 0.5], ["Sb", "8d", 0.2234, 0.25, 0.125]], "relaxed_in": "r²SCAN+rVV10", "starting_structure": "a calculated one from the Materials Project"}, "values": {"host_band_gap_eV": 0.57, "stable_charges": [0, -2], "further_charges_may_be_stable": true, "transition_levels": [{"charges": "0/-2", "above_valence_band_eV": 0.16, "below_conduction_band_eV": 0.42}]}, "ground_state": {"method": "r²SCAN+rVV10", "program": "our DFT code", "energy_above_hull_meV_per_atom": 0, "magnetic_order": "none"}, "notes_on_the_results": {"notes": ["Charges from +2 to −2 were calculated, in a supercell of 48 atoms whose images lie 11.8 Å apart. There, at one mean-value k-point, away from Γ, VASP relaxed 19 defect structures with PBEsol, and then, with r²SCAN+rVV10, the best at each charge that the defect held. A relaxation stops, often at its first step in the second functional, once it is predicted to gain under 4 meV more in the first or 8 meV in the second, and that gain is counted. One that runs out of steps may have up to 50 meV left. The size correction (after Kumagai and Oba) uses a static permittivity of 15.2 to 15.4 by axis, from our DFT code's perturbation theory with r²SCAN. That functional gives this crystal a direct gap of only 0.26 eV, so the permittivity is a rough one, from a coarse k-mesh that avoids the points of high symmetry.", "VASP then ran HSE06 on three of the defect's structures and on the perfect cell, with the atoms held. Those are the states that were stable in r²SCAN or might become so, and the hybrid hasn't tested any other charge. The valence-band top is the perfect cell's highest level, moved by HSE06's own step from its k-point to the true top, and the gap of 0.6 eV is HSE06's by our DFT code. Spin–orbit coupling is left out, and may narrow that gap by up to a few tenths of an eV. The step from the perfect cell's highest filled level to the valence-band top is 0.55 eV, by two HSE06 runs in our DFT code on r²SCAN+rVV10's structures: the perfect supercell at its one k-point, and the crystal's own cell on a k-mesh. Having only one k-point shifts that level, usually downwards through the exact exchange, and counting the step from it cancels that error.", "As the Fermi level rises through the gap, the defect's charge goes from 0 to −2. (0/−2) lies 0.16 eV above the valence-band top and 0.42 eV below the conduction-band bottom. It takes more than one electron at once, but there the charge −1 lies 0.06 eV higher, so near that a negative U isn't shown. No positive state was found to be stable in the gap.", "Counting from the valence-band top, the study from r²SCAN+rVV10's energies, in the same gap, has (0/−2) at 0.09 eV.", "At a charge of −2, its 4 nearest Sb (at first 2.63 Å away) move about 0.3 Å inwards. At a charge of 0, one Sb atom nearby moves 1.9 Å towards the site, and then has 3 Sb at 2.92 to 3.01 Å and 2 Sn at 3.31 to 3.36 Å.", "The remaining notes are on the crystal's structure and ground state.", "In r²SCAN+rVV10, a gap as narrow as this crystal's is often half the real one, or less."]}, "run_times": {"this_property": ["Our DFT code, r²SCAN single point, 2 runs (8 atoms): 7 s (36 k-points) and 10 s (147 k-points) on 4 vCPUs (AMD EPYC).", "Our DFT code, r²SCAN single point with band energies, 5 runs (8 atoms): from 10 s (75 k-points, bands at 4 k-points) to 23 s (5×5×5 k-mesh, bands at 61 k-points) on 4 vCPUs (AMD EPYC), summing to 68 s.", "Our DFT code, HSE06 single point with band energies, 2 runs (8 atoms, 75 k-points, bands at 3 k-points): 73 s to 1.9 min each on 16 vCPUs (AMD EPYC).", "Our DFT code, r²SCAN DFPT permittivity and Born charges with their ground state (8 atoms, 32 k-points): 4.1 min on 4 vCPUs (AMD EPYC).", "Our DFT code, r²SCAN DFPT Γ-point phonons with their ground state (8 atoms, 32 k-points): 21 min on 4 vCPUs (AMD EPYC).", "pydefect, finite-size charge corrections, 18 runs: 2 to 3 s each on 4 vCPUs, summing to 38 s.", "Our DFT code, HSE06 single point of the perfect supercell for the step to the valence-band top (48 atoms, 1 k-point): 29 s on 16 vCPUs (Intel Xeon).", "Our DFT code, HSE06 single point with band edges for the step to the valence-band top (8 atoms, 100 k-points): 35 s on 16 vCPUs (Intel Xeon).", "Its runs, timed or not, include those on the perfect crystal, and the semilocal search for the defect's structures."]}}